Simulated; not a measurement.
{"formula": "HoHg3", "space_group": "P6_3/mmc", "property": "surface energy and work function", "of": {"face": "(1 0 -1 1)", "termination": "2 Hg, with HoHg at 1.24 Å beneath it as cut"}, "method": {"name": "r²SCAN on a slab", "program": "our DFT code", "known_error": "In our r²SCAN tests, work functions were 0.2 eV too low on average and up to 0.7 (37 faces of 16 crystals), and five elements' mean surface energies within 21% of measurement; compounds' are untested."}, "notes": ["The surface stress is rough: in our test on one face of a metal, it went from 0.8 to 1.9 N/m with the mesh and the thickness.", "The cut breaks 20.2 Hg–Hg (3.11 to 3.29 Å) and 20.2 Ho–Hg (3.11 to 3.28 Å) bonds per nm², for the two new faces together.", "The slab is bare and stoichiometric. A learned potential (PET-OMat) chose its cut and starting positions, from which r²SCAN relaxed it. A reconstruction may have been missed, and no other thickness was tried.", "The values leave out spin–orbit coupling.", "The remaining notes are on the crystal's structure and ground state.", "Ho is calculated as trivalent, with its 4f electrons held in the core, so their moment and levels are left out. Its PAW file is pslibrary's, regenerated with an added f projector that was set by agreement with VASP.", "The ground state's values with spin–orbit coupling are our DFT code's without it, plus the changes that VASP finds in r²SCAN, since our DFT code can't add it with our PAW files that hold 4f electrons in the core."], "values": {"surface_energy_J_per_m2": 0.79, "work_function_eV": 4.07, "tensile_surface_stress_averaged_over_directions_N_per_m": 1.6, "outer_atoms_move_out_from_slab_middle_A": {"Hg": -0.04}}, "structure": {"cell": {"a": 6.568, "c": 4.922}, "sites": [["Ho", "2c", "1/3", "2/3", 0.25], ["Hg", "6h", 0.8335, 0.667, 0.25]], "relaxed_in": "r²SCAN", "starting_structure": "a calculated one from the Materials Project", "slab": {"atoms": 24, "thickness_A": 11.2, "surface_cell": {"a": 6.57, "b": 8.21, "gamma": 66.4}}}, "ground_state": {"method": "r²SCAN", "program": "our DFT code", "energy_above_hull_meV_per_atom": 0, "magnetic_order_without_4f_moments": "none"}, "run_times": {"this_property": ["The learned potential PET-OMat, first guess at the structure, which DFT may not use (8 atoms): 14 s on 4 vCPUs (Intel Xeon).", "The learned potential PET-OMat, screening and relaxations of candidate slabs, 3 runs (at most 112 atoms): from 25 s (1 face) to 2.9 min (12 faces) on 16 vCPUs (AMD EPYC), summing to 4.4 min.", "Our DFT code, r²SCAN relaxation in a fixed cell, 2 runs (24 atoms, cell with vacuum): 51 s (36 k-points, 4 steps) and 2.5 min (48 k-points, 5 steps) on 4 vCPUs (Intel Xeon).", "Our DFT code, r²SCAN single point (24 atoms, 99 k-points, cell with vacuum): 37 s on 16 vCPUs (AMD EPYC).", "Our DFT code, r²SCAN single point, 3 runs: from 21 s (8 atoms, 1,134 k-points) to 1.7 min (24 atoms, 81 k-points, cell with vacuum) on 4 vCPUs (Intel Xeon), summing to 3.1 min.", "Our DFT code, r²SCAN relaxation in a fixed cell (24 atoms, 36 k-points, cell with vacuum, 6 steps): 44 s on 16 vCPUs (AMD EPYC).", "Our DFT code, r²SCAN single point (24 atoms, 81 k-points, cell with vacuum): 1.7 min on 16 vCPUs (Intel Xeon).", "Our DFT code, r²SCAN single point (8 atoms, 1,458 k-points): 48 s on 4 vCPUs (Intel Xeon).", "Together these used 2.5 vCPU-hours.", "These runs were for 3 cuts of its faces together."]}}